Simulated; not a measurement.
{"formula": "CuInTe2", "space_group": "I-42d", "property": "the electronic and static permittivities, Born charges and optical vibrations at Γ", "method": {"name": "the dielectric response, starting from the crystal as relaxed in r²SCAN+D4", "program": "our DFT code", "as_run": ["Our DFT code calculated the response to a field by perturbation theory in r²SCAN, and the vibrations at Γ from displacements in r²SCAN+D4, for the relaxed crystal."], "in_general": "Perturbation theory gives the electronic permittivity and, except in most magnets, the Born charges. Where it can't take the ground state's functional, another stands in. Harmonic vibrations give the ions' part. Against measurements, r²SCAN's electronic permittivity was typically 5% off (HSE06's 2%), at worst 31% high or 66% low, and the top frequency 3%. Across 120 crystals, r²SCAN's static permittivity was typically 4% off below 20, and 21% above. Our DFT code gives the electrons' response and force constants. A repeat uses VASP. Our own scripts take slopes where runs give only forces or Berry phases, impose symmetry and sum rules, find the modes, and apply Gonze and Lee's formulas.", "caveats": ["In our tests r²SCAN's ε∞ was 7% above measurement in GaAs, but 29% in Cu₂O, whose band edge has d states."]}, "notes": ["Our DFT code calculated the response to a field by perturbation theory in r²SCAN, and the vibrations at Γ from displacements in r²SCAN+D4, for the relaxed crystal."], "caution": "Some of these results are doubtful; see the notes after them.", "values": {"electronic_permittivity": null, "static_permittivity": null, "refractive_index": null, "birefringence": null, "lowest_optical_vibration_at_Γ_in_cm⁻¹": null, "highest_vibration_at_Γ_without_the_longitudinal_shift_in_cm⁻¹": null, "highest_vibration_at_Γ_with_the_longitudinal_shift_in_cm⁻¹": null}, "structure": {"cell": {"a": 6.207, "c": 12.432}, "sites": [["Cu", "4a", 0, 0, 0], ["In", "4b", 0, 0, 0.5], ["Te", "8d", 0.2161, 0.25, 0.125]], "relaxed_in": "r²SCAN+D4", "starting_structure": "a measured one from the Crystallography Open Database"}, "notes_on_the_results": {"notes": ["This tool's values are printed only as calculated, and are too unsure to count as results. The response to a field didn't converge with the k-points. Our DFT code puts the error of ε∞ at 3.1.", "Electronic permittivity ε∞, with the ions held: 11.93 in the plane of a and b and 11.48 along c, with a mean of 11.78. Well below the gap and above the vibrations, the mean gives a refractive index of 3.432, and the birefringence is 0.066, with the lower index for a field along c. In r²SCAN, whose gaps are usually too narrow, the least direct gap is only 0.47 eV, so the index and the figures that follow from it may be too large. In our tests r²SCAN's ε∞ was 7% above measurement in GaAs, but 29% in Cu₂O, whose band edge has d states.", "Born charges in e, as means over directions: Cu +0.86, In +2.76, Te −1.81 (principal values −2.50, −1.53 and −1.39).", "Static permittivity, with the ions free and the cell held: 13.9 in the plane of a and b and 14.2 along c, with a mean of 14.0. Of the 2.22 that the ions add to the mean, 0.73 comes from the vibration at 162 cm⁻¹ (kinetic energy 45% Te, 34% In and 21% Cu), 0.54 from that at 163 cm⁻¹ (50% Cu and 43% Te) and 0.38 from that at 171 cm⁻¹ (46% Te and 46% In). The lowest vibration that adds 0.1 or more is at 62 cm⁻¹ (42% Te, 31% In and 27% Cu), and adds 0.19. The polar vibrations' mean frequency, weighted by what each adds and taken over inverse squares, is 130 cm⁻¹.", "Optical vibrations at Γ, without the longitudinal shift, in cm⁻¹: 50* (×2), 62*, 65* (×2), 69, 129, 130, 135* (×2), 141, 148, 162*, 163* (×2), 166* (×2), 171* (×2), 173*, 174. Those marked * are infrared-active. The lowest one's kinetic energy is 49% Te, 34% In and 17% Cu, and the highest one's 56% Te and 36% In. With the field that a long polar wave brings, the highest frequency in any direction is 180 cm⁻¹, and that vibration's kinetic energy is 51% In and 43% Te."], "on_the_method": {"caveats": ["This tool's values are printed only as calculated, and are too unsure to count as results.", "In r²SCAN, whose gaps are usually too narrow, the least direct gap is only 0.47 eV, so the index and the figures that follow from it may be too large."]}}, "run_times": {"this_calculation": ["Our DFT code, r²SCAN+D4 finite-difference Γ-point phonons with their ground state (8 atoms, 144 k-points): 3.7 min on 16 vCPUs (Intel Xeon).", "Our DFT code, r²SCAN DFPT permittivity and Born charges with their ground state (8 atoms, 144 k-points, 1,152-point k-mesh for the field's response in a reduced basis): 8.6 min on 16 vCPUs (Intel Xeon).", "Our DFT code, r²SCAN DFPT permittivity and Born charges with their ground state (8 atoms, 800 k-points, 1,600-point k-mesh for the field's response in a reduced basis): 6.5 min on 32 vCPUs (AMD EPYC).", "Together these used 6.7 vCPU-hours."]}}